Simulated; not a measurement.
{"formula": "Pr2CuO4", "space_group": "Cmce", "property": "effective masses", "method": {"name": "r²SCAN without spin–orbit coupling or phonons, as the bare bands' conductivity masses, averaged over each edge's carriers at 300 K", "program": "Our DFT code and BoltzTraP2 26.3.1", "known_error": "We have no test on magnets, whose masses depend strongly on the functional."}, "notes": ["A carrier's mass is the harmonic mean over directions.", "The distance to the next band is the least at one k-point, among the states within 0.1 eV of the edge.", "Real 4f levels, which are left out, can lie within the gap, and then take the place of a band edge.", "The moments are held in their order, which a real crystal may have lost at 300 K. Another order, even of nearly the same energy, can halve or double a heavy mass.", "Values are capped at 50 mₑ. A heavier mass is only rough, and the interpolation's noise can make it far too light.", "Coordinates of k are in the reciprocal axes of the conventional cell.", "The remaining notes are on the crystal's structure and ground state.", "A real form can lie above another if it is made at high pressure or temperature. DFT can also misrank two forms, as r²SCAN puts rutile above anatase, and hcp Co above bcc.", "Pr is calculated as trivalent, with its 4f electrons held in the core, so their moment and levels are left out. Its PAW file is pslibrary's, regenerated with an added f projector that was set by agreement with VASP.", "Pr's filled 4f level can really lie above the anions' bands, and narrow the gap greatly.", "r²SCAN can choose the wrong magnetic order, or give one to a crystal that really has none."], "caution": "Some of these results are doubtful; see the notes after them.", "structure": {"cell": {"a": 5.263, "b": 13.001, "c": 5.446}, "sites": [["Pr", "8f", 0, 0.1382, 0.4875], ["Cu", "4a", 0, 0, 0], ["O", "8e", 0.25, 0.4884, 0.25], ["O", "8f", 0, 0.1843, 0.0537]], "relaxed_in": "r²SCAN", "starting_structure": "a calculated one from the Materials Project"}, "values": {"electron_mass_mₑ": 1.8, "electron_masses_by_direction_mₑ": {"along a": 1.1, "along c": 1.3, "along b": "over 50"}, "electron_density_of_states_mass_mₑ": 3.9, "effective_density_of_conduction_states_at_300_K_per_cm3": 2e+20, "conduction_bottom_at": "near k = (0.5, 0, 0.5)", "distance_to_the_next_conduction_band_of_its_spin_eV": 2.75, "hole_mass_mₑ": 1.5, "hole_masses_by_direction_mₑ": {"along c": 0.61, "along a": 5.4, "along b": 8.1}, "hole_density_of_states_mass_mₑ": 5.4, "effective_density_of_valence_states_at_300_K_per_cm3": 3.1e+20, "valence_top_at": "near k = (0.15, 1, 0.5)", "distance_to_the_next_valence_band_of_its_spin_eV": 0.28}, "ground_state": {"method": "r²SCAN", "program": "our DFT code", "energy_above_hull_meV_per_atom": 28, "magnetic_order_without_4f_moments": "antiferromagnetic"}, "notes_on_the_results": {"notes": ["Electrons, whose edge lies at a point near k = (0.5, 0, 0.5): 1.14 mₑ along a, 1.29 along c and 250 along b, with a harmonic mean of 1.81. Their density-of-states mass, with all bands and valleys, is 3.93 mₑ. At the edge's own wavevector, the next band of its spin lies 3.11 eV higher. Among the states within 0.1 eV of the edge, that vertical distance falls to about 2.75 eV.", "HSE06 puts the valence top at zone-boundary point k = (0, 0, 0.5), so the holes' masses may differ from these.", "The gap of these bands, 0.92 eV, is well under HSE06's, 3.34, but HSE06 can overstate the gaps of such compounds, so either may be the nearer.", "The remaining notes are on the crystal's structure and ground state.", "The crystal lies 28 meV per atom above another structure of this formula, a measured one (COD 1539848) in space group I4/mmm.", "Without a U, the gap in r²SCAN of a compound with moments on an open d shell can be several times too narrow."]}, "run_times": {"this_property": ["Our DFT code, r²SCAN single point with band energies, 6 runs (14 atoms, 200 k-points, spin-polarised): from 17 s (bands at 2 k-points) to 30 s (bands at 258 k-points) on 16 vCPUs (AMD EPYC), summing to 2.5 min.", "BoltzTraP2, band interpolation and Boltzmann transport (14 atoms, 6 bands, 602 irreducible k-points): 9 s on 4 vCPUs (AMD EPYC).", "Together these used 41 vCPU-minutes."]}}